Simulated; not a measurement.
{"formula": "HfZr4Co5", "space_group": "P4/mmm", "property": "magnetocrystalline anisotropy and orbital moments", "method": {"name": "r²SCAN with spin–orbit coupling, in the projected form, by second variation, summed by tetrahedra", "program": "dft", "known_error": "On 20 ferromagnetic metals in our tests, given their measured structures and orders, it had the measured easy direction for 16 and the anisotropy constant within a factor of two for 10, but another order can reverse its sign. r²SCAN has no unique form for spins that can tilt. On 60 random magnets with small cells, in the DFT code but with smearing, older PAW data and coarser k-meshes, the spin–orbit part in its multicollinear form, which we trust less, differed from the projected form's by a median of 21%, and had the other sign for 6. In the projected form, second variation came within 10% of self-consistent runs for 56 of the 58 of those that had both."}, "notes": ["With so heavy an element, second variation can be a third off a self-consistent result.", "The anisotropy is for 0 K, and includes the dipolar energy. We haven't tested the orbital moments against measurements.", "An element's sites are numbered as they come in the structure.", "The remaining notes are on the crystal's structure and ground state.", "r²SCAN puts the magnetic metals Cr, Fe and Co too low in energy beside many of their compounds, so one that has been made can seem unstable, most of all where that element is among its competing phases.", "r²SCAN can give a metal moments that are too large, or that the real one lacks, and can choose the wrong order."], "structure": {"cell": {"a": 3.201, "c": 15.995}, "sites": [["Hf", "1a", 0, 0, 0], ["Zr", "2g", 0, 0, 0.1989], ["Zr", "2g", 0, 0, 0.3997], ["Co", "1d", 0.5, 0.5, 0.5], ["Co", "2h", 0.5, 0.5, 0.0973], ["Co", "2h", 0.5, 0.5, 0.2989]], "relaxed_in": "r²SCAN", "starting_structure": "a calculated one from the Alexandria database"}, "values": {"anisotropy_constant_MJ_per_m3": -0.11, "anisotropy_energy_meV_per_magnetic_atom": -0.022, "easy_plane_at_right_angles_to": "c", "direction_is_clear_of_the_k_point_error": true, "field_that_turns_it_out_of_the_plane_T": 0.77, "spin_magnetisation_T": 0.36, "orbital_moments_μB": {"spins along c": {"Hf": -0.02, "Zr1": -0.009, "Zr2": -0.011, "Co1": 0.052, "Co2": 0.06, "Co3": 0.052}, "spins along a": {"Hf": -0.014, "Zr1": -0.013, "Zr2": -0.01, "Co1": 0.052, "Co2": 0.06, "Co3": 0.053}}}, "ground_state": {"method": "r²SCAN", "program": "dft", "energy_above_hull_meV_per_atom": 1, "magnetic_order": "ferromagnetic"}, "notes_on_the_results": {"notes": ["Spin–orbit coupling is added to the collinear state by second variation. In r²SCAN the spin moments within atomic spheres are Hf −0.20, Zr1 −0.20, Zr2 −0.20, Co1 1.50, Co2 1.48, Co3 1.51 μB.", "The spins lie in the plane at right angles to c. Along c they cost 0.0224 meV per magnetic atom more, so K = −0.110 MJ/m³, to within about 0.052 from the k-points and how they are summed.", "In meV per magnetic atom, the energy along a less that along c is made of −0.0137 from spin–orbit coupling in second variation with smearing, −0.0087 from removing the smearing and +0.0000 from the dipolar fields between the atoms (without a sample's shape). Half the change in each element's spin–orbit energy is Hf −0.0129, Zr +0.0022, Co +0.0013. That splits what two elements cause together equally between them, and would add up to the first part if second order were exact. The shares leave out what removing the smearing adds, so they are at best a rough guide to which element causes the anisotropy.", "Orbital moments are means over a site's atoms, projected on orthogonalised (Löwdin) atomic orbitals, in second variation, and positive where parallel to the atom's spin.", "As a magnet it has no easy axis, and so no magnetic hardness.", "The dipolar part is summed over the spin density of the run without spin–orbit coupling. It leaves out each atom's field on itself, taking an atom to be all the points that lie nearest to it.", "In its projected form, r²SCAN sees the spin density only along the direction that is being tested, so a tilt of the spins away from that direction has no exchange field.", "The finest k-mesh has 7,776 points. The directions' energies are summed on it by tetrahedra, which have no smearing but converge more slowly with the k-mesh. The density, the spin and orbital moments and the elements' shares have a Gaussian smearing of 0.1 eV. The PAW data and the cutoff, of 561 eV, are the defaults of the DFT code."]}, "run_times": {"this_property": ["r²SCAN single point (10 atoms, 288 k-points, spin-polarised): 38 s on 4 vCPUs (Intel Xeon).", "NumPy and SciPy, dipolar sum over the spin density: 8 s on 4 vCPUs (Intel Xeon).", "r²SCAN single point with force-theorem magnetic anisotropy, continued from the converged state, 2 runs (10 atoms, 288 k-points, spin-polarised): 12 min (2,304-point k-mesh for the non-self-consistent bands) and 29 min (7,776-point k-mesh for the non-self-consistent bands) on 4 vCPUs (Intel Xeon).", "Together these used 2.8 vCPU-hours."]}}